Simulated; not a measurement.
{"formula": "Ti4CON2", "space_group": "P2/m", "property": "plasma frequency and Fermi velocity", "method": {"name": "r²SCAN", "program": "The DFT code and BoltzTraP2 26.3.1", "known_error": "In our tests on 28 metals, its plasma frequencies missed the measured ones by 13% in the median and were mostly too high, most of all in the magnets Fe and FeSn, at 1.7 and 2.6 times the measured."}, "notes": ["BoltzTraP2 interpolated the bands from 1808 irreducible k-points. The sums over the Fermi surface are at 300 K, without spin–orbit coupling. The plasma frequency is Drude's, unscreened. All electrons are taken to have one mean free path λ, which isn't calculated. Correlations that make electrons heavier are left out."], "values": {"plasma_frequency_eV": 5.02, "rms_fermi_velocity_1e5_m_per_s": 5.03, "resistivity_times_mean_free_path_1e-16_ohm_m2": 10.4, "lowest_plasma_frequency_eV": 3.96, "highest_plasma_frequency_eV": 5.79, "resistivity_times_mean_free_path_along_best_axis_1e-16_ohm_m2": 8.2, "resistivity_times_mean_free_path_along_worst_axis_1e-16_ohm_m2": 15.5}, "structure": {"cell": {"a": 5.213, "b": 3.011, "c": 5.25, "beta": 109.44}, "sites": [["Ti", "2m", 0.2641, 0, 0.7689], ["Ti", "2n", 0.2546, 0.5, 0.2404], ["C", "1a", 0, 0, 0], ["O", "1f", 0, 0.5, 0.5], ["N", "1e", 0.5, 0.5, 0], ["N", "1g", 0.5, 0, 0.5]], "relaxed_in": "r²SCAN", "starting_structure": "a calculated one from the Alexandria database"}, "ground_state": {"method": "r²SCAN", "program": "dft", "energy_above_hull_meV_per_atom": 17, "magnetic_order": "none"}, "notes_on_the_results": {"notes": ["The plasma frequency is 5.79 eV along b, 5.15 at 10° from a and 3.96 at 10° from the normal to the ab plane, with a root mean square of 5.02. On their own k-mesh, these sums have 0.37 states per eV and atom at the Fermi level.", "The resistivity times λ is 8.20 × 10⁻¹⁶ Ω m² along b, 9.85 at 11° from a and 15.5 at 11° from the normal to the ab plane, with a harmonic mean of 10.4."]}, "run_times": {"this_property": ["r²SCAN single point with band energies, 5 runs (8 atoms, 616 k-points): from 8 s (bands at 275 k-points) to 11 s (bands at 1,808 k-points) on 16 vCPUs (AMD EPYC), summing to 47 s.", "BoltzTraP2, band interpolation and Boltzmann transport, 3 runs (8 atoms, 4 bands): from 5 s (275 irreducible k-points) to 14 s (1,808 irreducible k-points) on 4 vCPUs (Intel Xeon), summing to 25 s.", "Together these used 14 vCPU-minutes."]}}